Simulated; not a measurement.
{"formula": "Ba4P2O", "space_group": "Cmce", "property": "orbital make-up of the electronic states", "method": {"name": "r²SCAN+rVV10, with Löwdin's projections of the states", "program": "our DFT code", "known_error": "In our tests on 61 crystals, our DFT code and VASP agreed within 0.05 eV on a centre and 1 point on a share nine times in ten, but another choice of orbitals often changes a share by 10 to 60% of itself, and typically moves a centre by 0.1 eV, or by 0.3 for an early metal's d and 0.7 for a metal's p."}, "notes": ["Our DFT code projects the states on free atoms' orbitals, made orthogonal by Löwdin's method, and our own script averages over energy, so counts and shares are approximate.", "A shell's centre is the mean energy of the middle 80% of its filled states, over all its element's atoms, and its marks are the means around their 10% and 90% points. Its count includes its share of the bonds, so a formally empty shell has one too.", "What a shell has below the lowest energy that is counted, as in the 2s bands of N, O and F, is left out, so its count can be short.", "Energies are from the valence-band top, and states are counted down to −12 eV, or −17 for Ba 5p. A shell may have gaps between its marks, so its centre is a mean and needn't be a level. Weight in a distant band can pull a mark far out, and the centre too.", "The shares of the highest filled and the lowest empty state are means over any states that are degenerate with them. Those within 0.3 eV can differ, since a flatter band nearby can outweigh that state.", "The rest of the states lies in shells that aren't named, such as most elements' outer s, or in no orbital, as between the atoms. Most metals' empty p shells aren't projected on, so their neighbours' counts and shares take in part of that weight.", "The empty d shell of Ba is projected on for the shares, and not for the counts.", "The d shell of Ba is wide enough to take in part of the neighbours' states, so its weight in the filled states can be too high.", "These states are calculated without spin–orbit coupling, which would split Ba 5p.", "The remaining notes are on the crystal's structure and ground state.", "The gap in r²SCAN+rVV10 is typically 20 to 30% too narrow, by our tests."], "structure": {"cell": {"a": 7.13, "b": 16.552, "c": 7.447}, "sites": [["Ba", "8e", 0.25, 0.0178, 0.25], ["Ba", "8f", 0, 0.1763, 0.9414], ["P", "8f", 0, 0.1351, 0.5214], ["O", "4a", 0, 0, 0]], "relaxed_in": "r²SCAN+rVV10", "starting_structure": "a calculated one from the Materials Project"}, "values": {"filled_shells": {"Ba 5p": {"electrons_per_atom": 5.9, "centre_eV": -12.92, "lower_mark_eV": -13.5, "upper_mark_eV": -12.1}, "P 3p": {"electrons_per_atom": 4.8, "centre_eV": -0.74, "lower_mark_eV": -1.3, "upper_mark_eV": -0.3}, "O 2p": {"electrons_per_atom": 5.3, "centre_eV": -2.6, "lower_mark_eV": -3.2, "upper_mark_eV": -1.7}}, "shares_within_0.3_eV_of_the_valence_band_top_percent": {"P 3p": 78, "Ba 5d": 16, "O 2p": 1, "the rest": 6}, "shares_within_0.3_eV_of_the_conduction_band_bottom_percent": {"Ba 5d": 91, "P 3p": 4, "the rest": 5}, "shares_of_the_highest_filled_state_percent": {"P 3p": 90, "Ba 5d": 3, "the rest": 6}, "shares_of_the_lowest_empty_state_percent": {"Ba 5d": 94, "P 3p": 1, "the rest": 5}}, "ground_state": {"method": "r²SCAN+rVV10", "program": "our DFT code", "energy_above_hull_meV_per_atom": 0, "magnetic_order": "none"}, "notes_on_the_results": {"notes": ["The highest energy at which Ba 5p holds most of the states is −11.87 eV, and the next band begins 3.40 eV above that."]}, "run_times": {"this_property": ["Our DFT code, r²SCAN+rVV10 single point with density of states, 2 runs (14 atoms, 4×4×4 k-mesh, 648-point k-mesh for the density of states): 56 to 63 s each on 16 vCPUs (Intel Xeon).", "Of these, the runs added for the analysis of the shells used 15 vCPU-minutes.", "Of these, the runs added for the analysis of the band edges used 17 vCPU-minutes."]}}